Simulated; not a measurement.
{"formula": "Ca3In3SnBi2", "space_group": "P-62m", "property": "electric field gradients and quadrupole couplings", "method": {"name": "r²SCAN+rVV10", "program": "dft", "known_error": "In our tests on 74 crystals, 83 quadrupole couplings of various elements lay typically 10% from the measured ones, and within 25% four times in five, though small ones can be far off."}, "notes": ["The gradients are for atoms at rest. Vzz is the tensor's principal value of largest size. A coupling is the size of eQVzz/h, for the isotope's tabulated quadrupole moment Q (Stone, IAEA, INDC(NDS)-0833, 2021, and for Bi arXiv:2503.19488). The gradients are calculated with harder PAW data than usual, which can change the gradients at elements other than Bi by about a tenth.", "Spin–orbit coupling is left out, which can move the gradients at and beside In, Sn and Bi. In our tests it moved some heavy elements' by next to nothing, and Bi's in Bi₂Se₃ by over half."], "caution": "Some of these results are doubtful; see the notes after them.", "values": {"sites": {"Ca": {"Vzz_1e21_V_per_m2": 0.64, "asymmetry": 0.76, "isotope": "43Ca", "quadrupole_coupling_size_MHz": 0.628, "highest_NQR_line_MHz": 0.126}, "In": {"Vzz_1e21_V_per_m2": 2.79, "asymmetry": 0.26, "isotope": "115In", "quadrupole_coupling_size_MHz": 52.0, "highest_NQR_line_MHz": 8.63}, "Sn": {"Vzz_1e21_V_per_m2": 6.61, "asymmetry": 0.0}, "Bi": {"Vzz_1e21_V_per_m2": -51.1, "asymmetry": 0.0, "Vzz_axis": "along c", "isotope": "209Bi", "quadrupole_coupling_size_MHz": 522, "highest_NQR_line_MHz": 87.0}}}, "structure": {"cell": {"a": 8.259, "c": 4.524}, "sites": [["Ca", "3f", 0.3976, 0, 0], ["In", "3g", 0.7535, 0, 0.5], ["Sn", "1a", 0, 0, 0], ["Bi", "2d", "1/3", "2/3", 0.5]], "relaxed_in": "r²SCAN+rVV10", "starting_structure": "a calculated one from the Alexandria database"}, "ground_state": {"method": "r²SCAN+rVV10", "program": "dft", "energy_above_hull_meV_per_atom": 101, "magnetic_order": "none"}, "notes_on_the_results": {"notes": ["By Löwdin's projections, Bi's p orbital along the axis of Vzz holds 1.44 electrons, and the two across it 1.14 each on average. These counts move charge from anions to cations, so they compare only between sites with like neighbours, and to about 0.03 electron. In our tests such counts followed large changes of a gradient, but not always those of about 10%.", "At Ca, In and Sn, a coarser mesh of k-points may change the gradient by up to a quarter, or by 0.04 × 10²¹ V/m² where it is small."]}, "run_times": {"this_property": ["r²SCAN+rVV10 single point with electric field gradients, 2 runs (9 atoms, 800 eV cutoff): 45 s (896 k-points) and 61 s (1,800 k-points) on 16 vCPUs (AMD EPYC).", "r²SCAN+rVV10 single point (9 atoms, 396 k-points): 37 s on 4 vCPUs (AMD EPYC).", "Together these used 31 vCPU-minutes."]}}